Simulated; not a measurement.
{"title": "Sb dissolved in WC", "series": ["Guests in WC, between the sites", "Guests in WC, on the C site", "Guests in WC, on the W site", "Sb in conducting carbides, between the sites", "Sb in conducting carbides, on a metal's site", "Sb in conducting carbides, on a non-metal's site"], "method": "Plane-wave PAW DFT in our DFT code, in a neutral periodic cell of the ideal crystal, of fixed size, at 0 K, with no zero-point energy or spin–orbit coupling. The learned potential PET-OMat-S 1.0 proposed starting structures, and gives none of the values. r²SCAN relaxed them with quicker settings: a 2×2×2 k-mesh, a smearing of 0.2 eV, coarser grids, larger cores for a host's late metals, and plane waves that fade out around 390 eV. r²SCAN's energies are single points at those structures, on a 6×6×6 mesh (interpolated from a coarser one) with that cutoff at 390 eV and a search for lower electronic and magnetic states, and are extrapolated from a smearing of 0.1 eV to none. PBEsol, RPBE and optB86b-vdW gave single points on the coarse mesh, with spin only where r²SCAN has moments and with those structures stretched to each one's own lattice, and take r²SCAN's correction for the mesh.", "definitions": "A solution energy is that of putting one guest atom in the crystal, and is positive where that costs energy. The guest comes from rhombohedral Sb. A removed host atom goes to a reservoir at either of two limits. Each is where the host meets that pure element (body-centred cubic W; diamond) or, if that comes first, where the other element's vacancies cost nothing. Each method has its own limits, which are named as in r²SCAN. These are outer bounds, which ignore antisites, the host's other compounds and any that the guest would form. A relaxation volume is by how much the defect would swell the crystal at a fixed shape (which the bulk modulus also assumes), from the cell's pressure. The strain energy is roughly what that swelling would take off the solution energy, and hasn't been taken off. A route's highest saddle includes the making of any vacancy, and so is its activation energy in equilibrium, along its easiest direction. Routes and sites that aren't listed aren't compared, and may be lower.", "known_errors": "These solution energies haven't been checked against measurements. Interstitials' barriers in compounds haven't been checked against measurements. In compounds, activation energies were on average 51% off the measured ones, and 9 of 10 were too high. That misses our mark for the values. In tests, a final mesh 1.6 times as dense moved 9 solution energies by 0.03 eV on average (0.9% of their size, and 0.06 eV at most). Cells of twice the size moved 15 solution energies by 0.05 eV on average (1.4% of their size, and 0.19 eV at most). VASP in our DFT code's place moved 9 solution energies by 0.01 eV on average (0.3% of their size, and 0.03 eV at most).", "host": {"name": "WC", "structure": "WC type", "space_group": "P-6m2 (187)", "r²SCAN lattice constants, Å": [2.913, 2.913, 2.836], "r²SCAN bulk modulus, GPa": 404, "supercell": "128 sites, at least 11.34 Å from their images", "formation energy, eV per atom": {"r²SCAN": -0.23, "PBEsol": -0.25, "RPBE": -0.2, "optB86b-vdW": -0.25}, "r²SCAN mean Bader charges, e": {"W": 1.49, "C": -1.49}, "r²SCAN chemical potentials, in eV from the pure elements'": {"W-rich": {"W": 0.0, "C": -0.46}, "C-rich": {"W": -0.46, "C": 0.0}}}, "sites": {"on the W site": {"solution energy, eV": {"against pure W": {"r²SCAN": 6.38, "PBEsol": 6.19, "RPBE": 6.18, "optB86b-vdW": 6.3}, "W-rich": {"r²SCAN": 6.38, "PBEsol": 6.19, "RPBE": 6.18, "optB86b-vdW": 6.3}, "C-rich": {"r²SCAN": 5.92, "PBEsol": 5.7, "RPBE": 5.78, "optB86b-vdW": 5.81}}, "agreement": "r²SCAN, PBEsol, RPBE and optB86b-vdW put its value against pure W from 6.18 to 6.38 eV, a spread of 3% of r²SCAN's value.", "in r²SCAN": {"guest's nearest atoms' distances, Å": {"C": [2.32, 2.32, 2.32, 2.32, 2.32, 2.32], "W": [2.86, 2.86, 2.93, 2.93, 2.93, 2.93, 2.93, 2.93]}, "guest's Bader charge, e": 1.33, "guest's Bader volume, Å³": 12.9, "guest's moment, μB": 0.0, "relaxation volume, Å³": 4.9, "those distances in the perfect crystal, Å": {"C": [2.2, 2.2, 2.2, 2.2, 2.2, 2.2], "W": [2.84, 2.84]}, "guest's distance from the site, Å": 0.0, "largest move of a host atom, Å": 0.12, "strain energy of the fixed cell, eV": 0.02, "atoms around the guest (x y z from it, Å)": "C -1.52 -0.88 -1.51; C -1.52 -0.88 1.51; C 0.00 1.76 -1.51; C 0.00 1.76 1.51; C 1.53 -0.88 -1.51; C 1.53 -0.88 1.51; W 0.00 0.00 -2.86; W 0.00 0.00 2.86; W -2.93 0.00 0.00; W -1.46 2.54 0.00; W -1.46 -2.54 0.00; W 1.47 2.54 0.00; W 1.47 -2.54 0.00; W 2.93 0.00 0.00"}}, "on the C site": {"solution energy, eV": {"against pure C": {"r²SCAN": 8.96, "PBEsol": 8.65, "RPBE": 8.65, "optB86b-vdW": 8.68}, "W-rich": {"r²SCAN": 8.5, "PBEsol": 8.16, "RPBE": 8.24, "optB86b-vdW": 8.19}, "C-rich": {"r²SCAN": 8.96, "PBEsol": 8.65, "RPBE": 8.65, "optB86b-vdW": 8.68}}, "agreement": "r²SCAN, PBEsol, RPBE and optB86b-vdW put its value against pure C from 8.65 to 8.96 eV, a spread of 3% of r²SCAN's value.", "in r²SCAN": {"guest's nearest atoms' distances, Å": {"W": [2.42, 2.42, 2.42, 2.42, 2.42, 2.42], "C": [2.87, 2.87, 2.95, 2.95, 2.95, 2.95, 2.95, 2.95]}, "guest's Bader charge, e": -0.15, "guest's Bader volume, Å³": 14.7, "guest's moment, μB": 0.0, "relaxation volume, Å³": 18.8, "those distances in the perfect crystal, Å": {"W": [2.2, 2.2, 2.2, 2.2, 2.2, 2.2], "C": [2.84, 2.84]}, "guest's distance from the site, Å": 0.0, "largest move of a host atom, Å": 0.22, "strain energy of the fixed cell, eV": 0.33, "atoms around the guest (x y z from it, Å)": "W 0.00 -1.87 1.54; W 1.61 0.94 -1.54; W 0.00 -1.87 -1.54; W 1.61 0.94 1.54; W -1.62 0.93 1.54; W -1.62 0.93 -1.54; C 0.00 0.00 2.87; C 0.00 0.00 -2.87; C 1.45 -2.56 0.00; C 2.95 0.02 0.00; C -1.46 -2.56 0.00; C 1.49 2.55 0.00; C -1.49 2.55 0.00; C -2.95 0.02 0.00"}}, "added, as an interstitial": {"solution energy, eV": {"r²SCAN": 13.22, "PBEsol": 12.8, "RPBE": 12.64, "optB86b-vdW": 12.76}, "agreement": "r²SCAN, PBEsol, RPBE and optB86b-vdW put it from 12.64 to 13.22 eV, a spread of 4% of r²SCAN's value.", "in r²SCAN": {"form": "The guest is on a site of C, 0.09 Å from its centre. Empty or shared site: C (2.8 Å from the guest). An atom of C (2.8 Å from the guest) lies off the sites, 1.3 Å from an atom of C. An atom of C (2.8 Å from the guest) lies off the sites, 1.3 Å from an atom of C.", "guest's nearest atoms' distances, Å": {"W": [2.44, 2.44, 2.44, 2.44, 2.44, 2.46], "C": [2.81, 2.81, 2.93, 2.93, 2.94, 2.98, 2.99, 2.99, 3.0]}, "guest's Bader charge, e": -0.14, "guest's Bader volume, Å³": 15.0, "guest's moment, μB": 0.0, "relaxation volume, Å³": 26.8, "atoms around the guest (x y z from it, Å)": "W 1.61 0.88 -1.61; W -1.61 0.88 -1.61; W -1.76 0.93 1.42; W 1.76 0.93 1.42; W 0.00 -1.98 1.44; W 0.00 -1.87 -1.60; C 0.65 -0.22 2.73; C -0.65 -0.23 2.73; C 1.50 2.52 -0.09; C -1.50 2.52 -0.09; C 0.00 -0.04 -2.94; C 2.98 -0.03 -0.09; C -2.99 -0.03 -0.09; C 1.46 -2.61 -0.08; C -1.47 -2.61 -0.08", "strain energy of the fixed cell, eV": 0.68}}}, "compared": {"W-rich": {"lowest of these sites": {"r²SCAN": "W site", "PBEsol": "W site", "RPBE": "W site", "optB86b-vdW": "W site"}, "each route's highest saddle over the guest on its lowest site, eV": {"as an interstitial": {"r²SCAN": 11.1, "PBEsol": 10.97, "RPBE": 10.76, "optB86b-vdW": 10.81}, "by W vacancies": {"r²SCAN": 9.93, "PBEsol": 10.23, "RPBE": 9.37, "optB86b-vdW": 9.92}, "by C vacancies": {"r²SCAN": 8.19, "PBEsol": 7.89, "RPBE": 7.7, "optB86b-vdW": 7.74}}, "lowest of these routes": {"r²SCAN": "by C vacancies", "PBEsol": "by C vacancies", "RPBE": "by C vacancies", "optB86b-vdW": "by C vacancies"}}, "C-rich": {"lowest of these sites": {"r²SCAN": "W site", "PBEsol": "W site", "RPBE": "W site", "optB86b-vdW": "W site"}, "each route's highest saddle over the guest on its lowest site, eV": {"as an interstitial": {"r²SCAN": 11.56, "PBEsol": 11.46, "RPBE": 11.16, "optB86b-vdW": 11.3}, "by W vacancies": {"r²SCAN": 9.47, "PBEsol": 9.74, "RPBE": 8.97, "optB86b-vdW": 9.42}, "by C vacancies": {"r²SCAN": 9.58, "PBEsol": 9.37, "RPBE": 8.91, "optB86b-vdW": 9.21}}, "lowest of these routes": {"r²SCAN": "by W vacancies", "PBEsol": "by C vacancies", "RPBE": "by C vacancies", "optB86b-vdW": "by C vacancies"}}}, "run_times": ["r²SCAN relaxation of the perfect supercell, in our DFT code (128 atoms): 47 s on 16 vCPUs (AMD EPYC).", "r²SCAN single points at the full cutoff, on the fine mesh with a search for lower electronic states, and on the coarse mesh, in our DFT code (128 atoms): 577 s on 16 vCPUs (AMD EPYC).", "single points in PBEsol, RPBE, optB86b-vdW, in our DFT code (128 atoms): 96 s on 8 vCPUs (AMD EPYC).", "relaxations of a reference crystal or molecule in each functional, in our DFT code, 8 runs (1 to 8 atoms): 4 to 56 s each on 8 vCPUs (AMD EPYC).", "a search for single sites' forms with the learned potential PET-OMat-S 1.0, which only proposes structures, 2 runs (128 atoms): 39 to 54 s each on 4 vCPUs (Intel Xeon).", "r²SCAN relaxations of one site, in our DFT code, 2 runs (128 atoms): 95 to 120 s each on 8 vCPUs (Intel Xeon 6975P-C, Intel Xeon Platinum 8488C).", "r²SCAN single points at the full cutoff, on the fine mesh with a search for lower electronic states, and on the coarse mesh, in our DFT code, 5 runs (128 to 129 atoms): 25 to 37 s each on one H100.", "single points in PBEsol, RPBE, optB86b-vdW, in our DFT code, 3 runs (128 to 129 atoms): 9 to 20 s each on one H100.", "a search for forms and paths with the learned potential PET-OMat-S 1.0, which only proposes structures (129 atoms): 2,452 s on 8 vCPUs (AMD EPYC).", "a stretch of the search for the lowest path, which is many r²SCAN relaxations and elastic bands, in our DFT code, 2 runs (129 atoms): 1,012 to 1,440 s each on one H100.", "a search for forms and paths with the learned potential PET-MAD-S 1.6, which only proposes structures (129 atoms): 7,979 s on 8 vCPUs (AMD EPYC)."]}